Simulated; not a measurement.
{"property": "adsorption energy", "adsorbate": "XeF2", "adsorbate_name": "xenon difluoride", "adsorbate_formula": "F2Xe", "surface": "bare Cu₂O(111)", "series": ["Adsorption of fluorinating gases on bare Cu₂O(111), changing the gas", "Adsorption of XeF2 on bare oxides, changing the oxide"], "definition": "The energy of the slab with one adsorbate, less those of the relaxed clean slab and the free adsorbate, so that a negative one means binding. It has no zero-point, thermal or spin–orbit term.", "method": "Plane-wave PAW DFT, with a dipole correction and Gaussian smearing of 0.01 eV, extrapolated to none. r²SCAN+rVV10 relaxed the slabs at a cutoff of 570 eV with the Γ point. rev-vdW-DF2, RPBE-D3 and HSE06-D3 are self-consistent single points on those structures, at 510 eV. D3 is the dftd3 library's, with zero damping for RPBE and Becke–Johnson damping for HSE06. The free adsorbate is in a box, at Γ. The DFT code's cutoffs are the middle of a smooth edge, and its single points have its search for lower electronic states. Its runs with the adsorbate are spin-polarised, with a free moment. This state may have a partly filled band, so it and the clean slab also had single points with a Γ-centred 3×3 mesh. Those move its energy in r²SCAN+rVV10 only by 0.05 eV (1% of the first value), and the first mesh's values are kept.", "slab": "The slab was cut from the bulk crystal, with 4 trilayers, of which the lowest 2 are held. Its back is bare and relaxed. Its cell has 32 O and 64 Cu, and one adsorbate on one side, which is 0.81 per nm².", "search": "The learned potential PET-MAD with D3 proposed poses from 80 starts and 24 further moves, and a second search proposed other sites for a product. DFT took a few steps in 10 trials, and went on to relax 6. The search was for the whole molecule, and didn't look for its reactions, whose products may lie much lower. Starts were put in contact, so a barrier may lie between the gas and a structure here.", "known_errors": "Against 25 measured energies of small molecules on bare MgO, TiO₂ and ZnO, r²SCAN+rVV10 passed our check. It missed them by 0.12 eV on average (20% of their mean), always binding too strongly, and changes between like cases by 0.08 eV (23%). The other methods' errors in the energies were 9% in rev-vdW-DF2, 17% in RPBE-D3, 24% in HSE06-D3 and 19% in ωB97M-V. None of those adsorbates split or took the slab's atoms, so this case counts as unchecked. In 76 adsorptions of molecules on silicon and, less often, its oxide and nitride, mostly weak ones, the mean differences from our values corrected to CCSD(T) were 8% (0.05 eV) for r²SCAN+rVV10, 10% for rev-vdW-DF2, 12% for ωB97M-V, 15% for RPBE-D3 and 17% for HSE06-D3. In 70 random cases, two searches that were at least as thorough as this one differed by over 0.05 eV in five (by up to 1.2 eV, or about 50%), and in a sixth only one of them found a minimum with the molecule whole. So a lower structure is missed in a few per cent or more. In 25 cases, 1.3 to 2 times the area moved the energy by 0.02 eV on average (1%), and 0.19 at most. In 27 cases on nine crystalline faces, a slab half as thick again moved it by 0.01 eV on average (1%) and 0.08 at most, but on rutile TiO₂(110) the thickness moved it by up to 0.3 eV (12%).", "notes": ["This is the stoichiometric face, whose singly bonded Cu have sunk sideways, 1.6 Å from their sites, and move easily. A face without them may be more stable, and wasn't tried.", "The energies here count from a higher, metastable form."], "doubts": ["Some of these results are doubtful; see the notes after them."], "outcome": "No start stayed whole when DFT relaxed it, even one that began with no bond to the surface, so there is no value for the whole adsorbate. The rest is for the lowest product of those starts or of the same at other sites, which needn't be the lowest that there is.", "energy_of_that_product_eV": {"r²SCAN+rVV10": -5.44, "rev-vdW-DF2": -4.61, "RPBE-D3": -4.55, "HSE06-D3": -4.98}, "agreement": "The 4 functionals agree on the sign. They span 0.89 eV, or 16% of r²SCAN+rVV10's value.", "in_r²SCAN+rVV10": {"geometry": {"about": "A bond here is a distance within 0.4 Å of the sum of two covalent radii, or 0.3 Å with H.", "binding": "It is split into Xe (bonded to the surface's Cu) and 2 × F (bonded to the surface's Cu). Within the adsorbate 2 Xe–F bonds opened.", "bonds_to_the_surface": {"adsorbate F (which had bonds to 1 Xe) to surface Cu (which had bonds to 1 O)": {"ang": [1.8, 1.8], "bond_index_ICOBI": [0.32, 0.32]}, "adsorbate Xe (which had bonds to 2 F) to surface Cu (which had bonds to 1 O)": {"ang": [2.78], "bond_index_ICOBI": [0.14]}, "adsorbate F (which had bonds to 1 Xe) to surface Cu (which had bonds to 2 O)": {"ang": [2.09, 2.13], "bond_index_ICOBI": [0.14, 0.13]}}, "height_of_its_lowest_F_over_the_outermost_O_ang": 0.88, "largest_move_in_the_slab_but_for_H_ang": {"Cu": 1.79}, "shortest_distance_to_its_periodic_images_ang": 7.02}, "rVV10's_term_within_the_whole_eV": -0.25, "bader_charges_e": {"net_on_the_adsorbate's_atoms": -1.34, "at_its_closest_bonds_before_and_after": {"adsorbate Xe (which had bonds to 2 F)": [1.21, 0.07], "surface Cu (which had bonds to 1 O)": [0.32, 0.63], "adsorbate F (which had bonds to 1 Xe)": [-0.6, -0.7], "surface Cu (which had bonds to 2 O)": [0.63, 1.04]}}, "dipole_of_the_free_adsorbate_debye": 0.0, "shift_of_the_vacuum_level_on_adsorption_eV": 0.33, "moments_muB": {"free_adsorbate": 0.0, "clean_slab": 0.0, "slab_with_the_adsorbate": 0.0, "of_which_on_the_adsorbate_by_hirshfeld": -0.07, "largest_on_an_atom_of_the_slab": {"Cu": -0.47}}, "other_relaxed_structures": [{"binding": "It is split into Xe (with no bond to the surface) and 2 × F (bonded to the surface's Cu). Within the adsorbate 2 Xe–F bonds opened.", "energy_from_the_same_zero_eV": -5.2}], "structure": {"about": "In Å, from the slab's nearest atom, with z along the outward normal.", "cell_ang": [[11.965, 0.0, 0.0], [-5.982, 10.362, 0.0], [0.0, 0.0, 30.0]], "adsorbate": ["Xe -5.45 -0.14 2.56", "F -0.73 0.40 1.60", "F -2.14 3.79 1.61"], "nearest_atoms_of_the_slab": ["Cu 0.00 0.00 0.00", "Cu -2.37 4.59 0.01", "Cu -1.07 2.28 0.65", "Cu -2.75 -0.18 -0.05", "Cu -5.86 -1.04 -0.04", "O -2.63 1.65 -0.27", "O 0.59 2.94 1.13", "Cu -4.23 2.54 -0.06", "Cu 0.59 4.52 0.29", "O -2.82 -1.90 0.46", "Cu 1.92 2.05 0.35", "Cu -1.27 -2.63 -0.07", "O 0.51 -0.18 -1.74", "O -2.54 5.06 -1.75", "Cu -1.05 7.18 0.18", "O -5.78 3.29 0.47", "Cu -8.42 -0.64 0.13"]}}, "orbital_levels_from_the_vacuum_eV": {"about": "A thin slab's edges differ from a thick crystal's, and may be those of either face. An empty level within 1.2 eV of the vacuum is left out.", "r²SCAN+rVV10": {"clean_slab_over_the_whole_zone": {"highest_filled": -5.16, "lowest_empty": -4.29}, "free_adsorbate": {"highest_filled": -8.55, "lowest_empty": -3.85}, "with_the_adsorbate_on_the_mesh": {"highest_filled": -5.4, "lowest_empty": -5.32, "shares_of_those_on_the_adsorbate": [0.01, 0.01]}}, "HSE06": {"clean_slab_over_the_whole_zone": {"highest_filled": -5.8, "lowest_empty": -3.76}, "free_adsorbate": {"highest_filled": -9.5, "lowest_empty": -3.48}, "with_the_adsorbate_on_the_mesh": {"highest_filled": -5.95, "lowest_empty": -5.47, "shares_of_those_on_the_adsorbate": [0.0, 0.02]}}}, "notes_on_the_results": {"doubts": ["With the adsorbate the slab has little or no gap in r²SCAN+rVV10, so the energy may depend more than usual on the cell, the mesh and the functional.", "An atom of the slab more than 5 Å from the adsorbate moved by 0.5 Å, so the value may depend on the size of the cell."]}, "runs_below": "They are those on the slab with its adsorbate, and any that ran out of memory. The references' had like inputs, and are left out with their warnings. The first steps were stopped after six on purpose, which the DFT code can call a failure.", "run_times": ["search for poses with the learned potential PET-MAD-S 1.6.0 and D3 (99 atoms): 1,001 s on 16 vCPUs (AMD EPYC).", "r²SCAN+rVV10 first steps from several poses in the DFT code, 3 runs (99 atoms): 397 to 720 s each on 8 vCPUs (AMD EPYC, Intel Xeon).", "r²SCAN+rVV10 relaxation, 7 runs (99 atoms): 132 to 1,675 s each on 8 vCPUs (AMD EPYC, Intel Xeon).", "relaxations with a learned potential, and not DFT (99 atoms): 32 s on one shared H100.", "r²SCAN+rVV10 single point, 3 runs (99 atoms): 572 to 2,850 s each on 8 vCPUs (AMD EPYC, Intel Xeon).", "rev-vdW-DF2 and RPBE single points (99 atoms): 308 s on 8 vCPUs (AMD EPYC).", "run in the DFT code that needed more memory: 1,322 s on 8 vCPUs (Intel Xeon).", "HSE06 single point (99 atoms): 1,762 s on 16 vCPUs (AMD EPYC).", "r²SCAN+rVV10 single point (99 atoms): 429 s on 32 vCPUs (AMD EPYC)."]}